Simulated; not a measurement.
{"formula": "Zr6Ru5Pt", "space_group": "Immm", "property": "relaxed structure and formation energy", "method": {"name": "r²SCAN", "program": "dft", "known_error": "On alloys and other crystals with few anions or none in our tests, it missed measured formation enthalpies by 0.05 eV per atom and volumes by 1.5% on average. Its competing phases and elements may have used any of our builds. Put on one zero, their energies agreed within 0.13 meV per atom in nine of ten, but about one magnetic run in fifty ended in another state."}, "notes": ["A learned potential took the relaxation's first steps, and DFT finished it. No distortion of lower symmetry was looked for, except any that an order of spins or orbitals brings, so the crystal may be unstable against one.", "The values with spin–orbit coupling rest on a further run, with no atom moved. All the others leave it out.", "The hull is built from a list of measured and predicted phases of these elements, in the same method. Most of those were relaxed by a learned potential and then loosely by DFT, which in a few left the potential's cell as it was.", "In our tests the cohesive energies of 22 transition metals missed by 0.4 eV per atom on average, and a compound carries its elements' errors in proportion.", "The states at the Fermi level are averaged over about 0.1 eV.", "A label such as Zr1 counts that element's sites, in the structure's order.", "The formation energy is relative to ω-Zr (lower in r²SCAN than its usual form), hcp Ru and fcc Pt.", "Our list of phases has no other structure of this formula, so none was compared."], "structure": {"cell": {"a": 4.621, "b": 6.563, "c": 13.859}, "sites": [["Zr", "4g", 0, 0.2446, 0], ["Zr", "8l", 0, 0.2524, 0.3317], ["Ru", "2b", 0, 0.5, 0.5], ["Ru", "4i", 0, 0, 0.1664], ["Ru", "4j", 0.5, 0, 0.3333], ["Pt", "2c", 0.5, 0.5, 0]], "relaxed_in": "r²SCAN", "before_relaxation": {"source": "a calculated one from the Alexandria database", "space_group": "Immm", "cell": {"a": 4.664, "b": 6.573, "c": 13.944}, "sites": [["Zr", "4g", 0, 0.2454, 0], ["Zr", "8l", 0, 0.2522, 0.3318], ["Ru", "2b", 0, 0.5, 0.5], ["Ru", "4i", 0, 0, 0.1664], ["Ru", "4j", 0.5, 0, 0.333], ["Pt", "2c", 0.5, 0.5, 0]]}}, "values": {"formation_energy_eV_per_atom": -0.731, "energy_above_hull_meV_per_atom": 70, "cohesive_energy_eV_per_atom": 6.67, "band_gap_eV": 0.0, "states_at_fermi_level_per_eV_per_atom": 0.61, "unenhanced_sommerfeld_coefficient_mJ_per_K2_per_mol_of_atoms": 1.44, "density_g_per_cm3": 9.86, "volume_Å3_per_atom": 17.52, "magnetic_order": "none", "formation_energy_with_spin_orbit_eV_per_atom": -0.73, "band_gap_with_spin_orbit_eV": 0.0, "states_at_fermi_level_with_spin_orbit_per_eV_per_atom": 0.61, "dimensions_of_bonding": 3, "is_polar": false, "nearest_neighbours_Å": {"Zr–Ru": 2.81, "Zr–Pt": 2.85}, "neighbours": {"Zr1": "6 Ru (4 at 2.81 and 2 at 2.85 Å), 2 Pt at 2.85 Å and 6 Zr (1 at 3.21, 4 at 3.28 and 1 at 3.35 Å)", "Zr2": "7 Ru (1 at 2.81, 3 at 2.83 and 3 at 2.84 Å), 1 Pt at 2.86 Å and 6 Zr at 3.23 to 3.31 Å", "Ru1": "8 Zr (4 at 2.81 and 4 at 2.84 Å), 4 Ru at 3.27 Å and 2 Pt at 3.28 Å", "Ru2": "8 Zr (2 at 2.81 and 6 at 2.83 Å) and 6 Ru (4 at 3.27 and 2 at 3.28 Å)", "Ru3": "8 Zr (2 at 2.81, 4 at 2.84 and 2 at 2.85 Å), 2 Pt at 3.27 Å and 4 Ru (2 at 3.27 and 2 at 3.28 Å)", "Pt": "8 Zr (4 at 2.85 and 4 at 2.86 Å) and 6 Ru (4 at 3.27 and 2 at 3.28 Å)"}, "lowest_mixture_of_other_formulas": [{"formula": "ZrRu", "space_group": "Pm-3m", "share_of_atoms": 0.833, "formation_energy_eV_per_atom": -0.72, "structure_is_from": "the Materials Project"}, {"formula": "ZrPt", "space_group": "Cmcm", "share_of_atoms": 0.167, "formation_energy_eV_per_atom": -1.207, "structure_is_from": "the Materials Project"}], "energy_above_that_mixture_meV_per_atom": 70}, "notes_on_the_results": {"notes": ["No lower state came from starting with parallel or opposed spins."]}, "run_times": {"relaxation_and_ground_state": ["The learned potential PET-MAD, first guess at the structure, which DFT may not use (12 atoms): 8 s on 4 vCPUs (AMD EPYC).", "r²SCAN single point, 10 runs (12 atoms): from 16 s (160 k-points, light settings) to 91 s (160 k-points, spin-polarised, light settings) on 4 vCPUs (Intel Xeon), summing to 7.4 min.", "r²SCAN single point (12 atoms, 432 k-points): 8 s on 16 vCPUs (AMD EPYC).", "r²SCAN relaxation (12 atoms, 200 k-points, 5 steps): 11 s on 16 vCPUs (Intel Xeon).", "r²SCAN single point with band energies (12 atoms, 192 k-points, bands at 175 k-points): 17 s on 16 vCPUs (AMD EPYC).", "r²SCAN single point with density of states (12 atoms, 135 k-points, 1,080-point k-mesh for the density of states): 8 s on 16 vCPUs (AMD EPYC).", "r²SCAN+SOC single point with density of states (12 atoms, 135 k-points, 1,080-point k-mesh for the density of states): 67 s on 16 vCPUs (Intel Xeon).", "Together these used 60 vCPU-minutes."]}}